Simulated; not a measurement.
{"formula": "TaMn2Pd9", "space_group": "P4/mmm", "property": "orbital make-up of the electronic states", "method": {"name": "r²SCAN, with Löwdin's projections of the states", "program": "our DFT code", "known_error": "In our tests on 61 crystals, our DFT code and VASP agreed within 0.05 eV on a centre and 1 point on a share nine times in ten, but another choice of orbitals often changes a share by 10 to 60% of itself, and typically moves a centre by 0.1 eV, or by 0.3 for an early metal's d and 0.7 for a metal's p."}, "notes": ["Our DFT code projects the states on free atoms' orbitals, made orthogonal by Löwdin's method, and our own script averages over energy, so counts and shares are approximate.", "A shell's centre is the mean energy of the middle 80% of its filled states, over all its element's atoms, and its marks are the means around their 10% and 90% points. Its count includes its share of the bonds, so a formally empty shell has one too.", "Energies are from the Fermi level, and states are counted down to −12 eV, or −17 for Ta 5d. A shell may have gaps between its marks, so its centre is a mean and needn't be a level. Weight in a distant band can pull a mark far out, and the centre too.", "Densities of states are of both spins, and are converged to about 5%, except beside narrow peaks and in dips. Those at the Fermi level are averaged over about 0.1 eV, so beside a steep edge they take in its tail.", "The rest of the states lies in shells that aren't named, such as most elements' outer s, or in no orbital, as between the atoms. Most metals' empty p shells aren't projected on, so their neighbours' counts and shares take in part of that weight.", "These states are calculated without spin–orbit coupling, which would split Ta 5d.", "The remaining notes are on the crystal's structure and ground state.", "r²SCAN can give a metal moments that are too large, or that the real one lacks, and can choose the wrong order."], "caution": "The crystal's structure or ground state is in some doubt; see the notes after the results.", "structure": {"cell": {"a": 3.916, "c": 11.741}, "sites": [["Ta", "1a", 0, 0, 0], ["Mn", "2g", 0, 0, 0.3386], ["Pd", "1c", 0.5, 0.5, 0], ["Pd", "2e", 0, 0.5, 0.5], ["Pd", "2h", 0.5, 0.5, 0.331], ["Pd", "4i", 0, 0.5, 0.1629]], "relaxed_in": "r²SCAN", "starting_structure": "a calculated one from the Alexandria database"}, "values": {"filled_shells": {"Ta 5d": {"electrons_per_atom": 3.6, "centre_eV": -3.49, "lower_mark_eV": -5.5, "upper_mark_eV": -0.8}, "Mn 3d": {"electrons_per_atom": 5.4, "centre_eV": -2.97, "lower_mark_eV": -4.6, "upper_mark_eV": -1.2}, "Pd 4d": {"electrons_per_atom": 9.3, "centre_eV": -2.91, "lower_mark_eV": -5.0, "upper_mark_eV": -0.9}}, "states_at_the_fermi_level_per_eV_per_atom": 0.51, "mean_states_per_eV_per_atom_in_ranges_from_the_fermi_level": {"−1.5 to 0 eV": 1.16, "−0.3 to 0 eV": 0.83, "0 to 0.3 eV": 0.38, "0 to 1.5 eV": 0.33}, "shares_at_the_fermi_level_percent": {"Pd 4d": 66, "Ta 5d": 7, "Mn 3d": 6, "the rest": 21}, "states_at_the_fermi_level_per_eV_per_atom_of_its_element": {"Ta 5d": 0.46, "Mn 3d": 0.18, "Pd 4d": 0.45}}, "ground_state": {"method": "r²SCAN", "program": "our DFT code", "energy_above_hull_meV_per_atom": 16, "magnetic_order": "antiferromagnetic", "kind_of_order_is_decided_in_this_method": false}, "notes_on_the_results": {"notes": ["Within 1.5 eV of the Fermi level the density of states, per eV and atom and averaged over about 0.1 eV, is highest (1.57) at −1.30 eV. Within 1.5 eV of the Fermi level it is lowest (0.16) at +0.80 eV.", "The remaining notes are on the crystal's structure and ground state.", "The magnetic order is undecided, since the lowest states are too close to rank with confidence."]}, "run_times": {"this_property": ["Our DFT code, r²SCAN single point with density of states (12 atoms, 243 k-points, 1,734-point k-mesh for the density of states, spin-polarised): 96 s on 16 vCPUs (AMD EPYC)."]}}